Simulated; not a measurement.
{"title": "Solution and diffusion of Cl in amorphous W₃₆Si₁₄N₅₀", "host": "amorphous W₃₆Si₁₄N₅₀", "guest": "Cl", "method": "Plane-wave PAW DFT in VASP 6.6.1, as means over periodic cells of 100 to 120 atoms that learned potentials quenched. The learned potential PET-MAD-S 1.6 mapped the guest's sites and hops. r²SCAN chose among them, and relaxed the lowest site and the highest saddle. PBEsol and RPBE are single points on those structures, scaled to their own volumes of the host, and may themselves prefer others. The searches, relaxations and vibrations used 400 eV, the k-point (¼, ¼, ¼), Gaussian smearing of 0.15 eV and, for most elements, cheaper PAW files. The final single points used 500 eV, a shifted 2×2×2 mesh and smearing of 0.1 eV, extrapolated to none, with the files N_GW_new, Si, Cl_h, W_sv. Atoms were moved without spin. r²SCAN's final run was repeated from starting moments for the glass alone, and for another structure if that or a rough test of its own gained over 0.01 eV. The lower counts, and the other methods have no spin. r²SCAN favours moments, so a few μB in a cell needn't mean that the real glass is magnetic. The potential's own forces on the glass alone were subtracted from it, and we added weak springs against the glass's rearrangements, which it puts too low. Sites and tops were ranked by DFT's single points, less the potential's estimate of their further relaxation, and it also chose the steps of DFT's relaxations. The highest saddle was converged on DFT's forces, has a negative curvature along its mode, and was relaxed to both sides. The energies of the other sites and tops are r²SCAN's single points at structures that the potential relaxed, and so are too high, and can lie over the converged saddle. The chain's neighbours and jumps are all the potential's, and its sample of places is spread evenly over the potential's ranking.", "lab_check": "This sort of case hasn't been checked against measurements. For H in metallic glasses, the same calculation mostly gave barriers that were too high, by 30 to 80%, and too low a D.", "known_errors": "Six cells with H, O or F were repeated in r²SCAN in four ways: on a 3×3×3 mesh, at 600 eV with more exact PAW files, relaxed on the final settings, and in a second program (our DFT code). The activation energy of diffusion moved by at most 0.08 eV or 6%, and the solution energy by at most 0.03 eV or 14% for H, and 0.11 eV or 3% for O and F. The search can err by more. A harder map, from another seed, changed neither energy in three cells with H. In six with O or F it left the solution energy alone, and changed the activation energy by −7 to +3%, or once by −13% through a fall of the glass's own. In three with Cl it moved the solution energy by −0.9 to +0.2 eV (up to 70%), and the activation energy by −8 to +39%. Relaxing four more sites in DFT gave a lower total energy in 2 of 12 cells with O or F, by 8 and 24% of the activation energy, perhaps through falls of the glass's own. No other guest had these tests. They came before a further search, with the guest in each host atom's place, which a cell names if it had it. Between the cells of one glass, the activation energy of diffusion has a standard deviation of about 15%. The solution energy's is 0.06 eV for H in alloys and 0.2 eV in nitrides and carbides (of a typical 0.4 eV), 0.2 to 0.3 eV for N, O and F (about 10%), 0.3 to 0.4 eV for B, C and Cl (35 to 50%), and 0.2, 0.45 and 0.7 eV for He, S and Ar (about 20%). Br's is 0.7 eV, as large as its typical value. A smaller difference between two hosts may be chance.", "the_host": {"cells": "3 periodic cells with no surface, chosen from four or five for a low energy and no strong Bragg peak, though so small a cell can be partly ordered or demixed. Learned potentials quenched them from the melt (NEP89, under 1 GPa, at about 100 K/ps; PET-MAD-S 1.6 at about 200 K/ps), with springs to keep hot anions from pairing. The learned PET-MAD-S 1.6 annealed each briefly and kept whichever of 410 or more local disturbances, swaps of unlike atoms among them, lowered it, and r²SCAN relaxed it to about zero stress, in our DFT code, which also gave its density and modulus. Such a glass can still settle further, and a deposited film can be more porous, less pure or crystalline.", "atoms_in_a_cell": {"N": 56, "Si": 16, "W": 40}, "density_g_cm3": 10.64, "rough_bulk_modulus_GPa": 210.0, "N_within_2.2_Å_of_a_Si_by_cell": [3.2, 3.2, 3.1]}, "definitions": "The guest is one added, neutral atom in a cell of fixed size. No atom is taken out, so a slow reaction with the film could end lower. Its solution energy is that of the lowest site found, over the glass and one atom's share of Cl₂ gas, in the same method. The activation energy of permeation is that of the highest saddle on the lowest chain of hops found that repeats without end, in whichever direction is easiest, from the same zero, and can be negative. That of diffusion is the difference of the two. Both are for a dilute guest that has found the lowest site, with no pores, surfaces or other guests, and none of the three includes vibrations. A chain restores the glass once in each period, so any easier way that leaves it changed, as by trading places with its atoms, is missed. Sites at which the potential shows that the glass has had a fall of its own aren't used. Where DFT still finds that the glass's moves at the site or the saddle lower it without the guest, that energy counts from the lower glass. The guest's own damage can hide such a fall, and none is taken out of the total energies of the chain and the other places. Vibrations are the guest's own, harmonic, with the host held, and at the saddle the two highest count. All three can be real there, since the unstable mode also moves the host. A zero-point term is to be added to its energy. D can be off by several orders of magnitude, and by most when cold. It's the chain's mean squared jump times the quantum harmonic rate from the lowest site over the highest saddle, with no tunnelling, no other sites filled and no other saddles. Its mean over the cells is geometric. A partial volume comes from the rise in pressure and the host's rough bulk modulus, and so does the estimated change at a relaxed volume, which isn't included in any value. Neighbours are at most 15% farther than the nearest atom, or 28% once each distance is divided by the sum of the two covalent radii. atoms_near gives the x, y and z from the guest, in Å, of the atoms within 3.4 Å. Charges are Bader's.", "means_over_the_cells": {"solution_energy_eV": {"r²SCAN": -1.34, "PBEsol": -1.19, "RPBE": -0.5}, "activation_energy_of_permeation_eV": {"r²SCAN": 3.35, "PBEsol": 3.03, "RPBE": 3.52}, "activation_energy_of_diffusion_eV": {"r²SCAN": 4.48, "PBEsol": 4.19, "RPBE": 3.9}, "zero-point_terms_eV": {"r²SCAN": {"solution_energy": 0.03, "activation_energy_of_permeation": 0.02, "activation_energy_of_diffusion": 0.0}}, "log10_of_D_in_m²_per_s": {"25 °C": {"r²SCAN": -82.7, "PBEsol": -77.8, "RPBE": -73.0, "spread": 9.7}, "100 °C": {"r²SCAN": -67.5, "PBEsol": -63.6, "RPBE": -59.8, "spread": 7.7}, "400 °C": {"r²SCAN": -40.6, "PBEsol": -38.4, "RPBE": -36.3, "spread": 4.3}}, "log10_of_the_ideal_gas's_pressure_in_bar_that_half_fills_the_lowest_site": {"25 °C": {"r²SCAN": -35.4, "PBEsol": -30.2, "RPBE": -6.9, "spread": 28.5}, "100 °C": {"r²SCAN": -26.4, "PBEsol": -22.3, "RPBE": -3.7, "spread": 22.8}, "400 °C": {"r²SCAN": -10.7, "PBEsol": -8.4, "RPBE": 1.9, "spread": 12.6}}}, "methods_agree_on_the_sign_of": {"solution_energy": true, "activation_energy_of_permeation": true}, "methods'_spread_as_a_%_of_the_activation_energy_of_diffusion": 13, "by_cell": {"cell 1": {"search": "On the potential, 220 starts, 100 shakes of the lower sites and 621 rough paths gave sites at 74 places over 1 Å apart, and 49 saddles. No saddles were found to join 18 of the paths that were refined, which count by their highest points. In its further search for the lowest site, 1516 starts had the guest in a host atom's place, and that atom in a hole beside it.", "solution_energy_eV": {"r²SCAN": -1.13, "PBEsol": -1.16, "RPBE": -0.38}, "activation_energy_of_permeation_eV": {"r²SCAN": 3.35, "PBEsol": 3.03, "RPBE": 3.52}, "activation_energy_of_diffusion_eV": {"r²SCAN": 4.48, "PBEsol": 4.19, "RPBE": 3.9}, "r²SCAN": {"lowest_site": {"neighbours_Å": "W 2.51, N 2.67, N 2.69, W 2.72, N 2.82", "charge_e": -0.58, "cell's_moment_μB": {"with_the_guest": 0.0, "glass_alone": 0.0}, "wavenumbers_per_cm": "151, 233, 273", "partial_volume_Å³": 6.9, "estimated_change_at_a_relaxed_volume_eV": -0.07, "host's_largest_move_Å": "N 1.07", "without_the_guest": "the glass relaxes to another state, at +0.23 eV on the searches' settings", "atoms_near": "W -0.38 -2.35 0.78; N 1.48 -2.19 0.41; N 0.82 2.01 -1.58; W -0.77 0.92 -2.44; N -2.08 -1.90 -0.03; N -2.43 0.56 1.54; Si -2.90 -0.40 0.15; N -2.70 0.40 -1.41; N -1.07 2.90 -0.01; Si 2.38 -1.80 -0.98; N 2.31 -0.54 -2.19; N -0.47 -1.94 2.66"}, "highest_saddle": {"neighbours_Å": "N 2.33, W 2.34, N 2.48, W 2.77, W 2.88", "charge_e": -0.56, "cell's_moment_μB": {"with_the_guest": 0.0, "glass_alone": 0.0}, "wavenumbers_per_cm": "181, 259, 390", "partial_volume_Å³": 18.9, "estimated_change_at_a_relaxed_volume_eV": -0.3, "host's_largest_move_Å": "N 1.45", "without_the_guest": "the glass relaxes to another state, at +0.80 eV on the searches' settings", "atoms_near": "N 0.05 -0.57 2.26; W -0.41 1.10 -2.03; N -1.34 -0.91 -1.87; N 2.54 -0.03 -0.86; W -1.91 -0.51 1.93; N 1.42 2.29 0.78; N -2.84 0.41 0.26; W -1.19 -2.54 -0.67; Si 0.54 1.76 2.25; Si 2.70 1.11 0.40; Si 0.25 3.00 -0.31; N 1.68 -2.45 0.96; N -2.33 -2.12 0.78; N 2.78 0.23 1.83; W 2.51 -2.02 -0.89"}, "total_energies_over_the_lowest_site's_on_the_searches'_settings_eV": {"an_even_sample_of_the_places": [["3 N, 1 Si, 1 W", 0.95], ["6 N, 1 Si, 4 W", 2.15], ["2 N, 2 Si, 3 W", 3.34], ["5 N, 2 Si, 3 W", 3.66], ["1 N, 4 W", 5.12], ["4 W", 4.97], ["3 N, 1 Si, 5 W", 4.55], ["2 N, 3 W", 5.94], ["2 N, 4 W", 6.98], ["3 N, 2 Si, 2 W", 7.47]], "one_period_of_the_chain": [{"from": "3 N, 2 W", "site_eV": 1.37, "jump_Å": 1.1, "through": "2 N, 3 W", "converged_saddle_eV": 4.51}, {"from": "3 N, 3 W", "site_eV": 4.17, "jump_Å": 0.8, "through": "3 N, 1 Si, 5 W", "top_eV": 4.61}, {"from": "4 N, 1 Si, 5 W", "site_eV": 4.35, "jump_Å": 0.5, "through": "3 N, 1 Si, 5 W", "top_eV": 4.55}, {"from": "3 N, 1 Si, 5 W", "site_eV": 4.55, "jump_Å": 2.2, "through": "2 N, 2 W", "converged_saddle_eV": 4.41}, {"from": "1 N, 4 W", "site_eV": 3.97, "jump_Å": 0.6, "through": "1 N, 4 W", "top_eV": 4.06}, {"from": "2 N, 1 Si, 3 W", "site_eV": 3.33, "jump_Å": 1.0, "through": "1 Si, 3 W", "rough_path's_top_eV": 4.44}, {"from": "3 N, 1 Si, 3 W", "site_eV": 2.69, "jump_Å": 3.6, "through": "4 N, 1 Si, 3 W", "top_eV": 3.68}, {"from": "3 N, 1 Si, 1 W", "site_eV": 0.95, "jump_Å": 1.7, "through": "5 N, 2 Si, 6 W", "top_eV": 1.5}, {"from": "3 N, 2 W", "site_eV": 1.24, "jump_Å": 2.4, "through": "2 N, 2 W", "top_eV": 1.46}]}}}, "cell 2": {"search": "On the potential, 220 starts, 100 shakes of the lower sites and 612 rough paths gave sites at 82 places over 1 Å apart, and 41 saddles. No saddles were found to join 17 of the paths that were refined, which count by their highest points. Of its 186 minima, 1 wasn't used, as the glass there had made a move that, on the potential, also lowers it without the guest. In its further search for the lowest site, 1526 starts had the guest in a host atom's place, and that atom in a hole beside it.", "solution_energy_eV": {"r²SCAN": -1.64, "PBEsol": -1.49, "RPBE": -0.74}, "no_activation_energy": "DFT converged no saddle at the highest top of the lowest chain. r²SCAN's single point at the potential's structure for that top lies 5.3 eV over the lowest site, in total energy on the searches' settings.", "r²SCAN": {"lowest_site": {"neighbours_Å": "W 2.54, W 2.75, N 2.77, N 2.85, W 3.18", "charge_e": -0.65, "cell's_moment_μB": {"with_the_guest": 0.78, "glass_alone": 0.51}, "wavenumbers_per_cm": "190, 225, 260", "partial_volume_Å³": 5.8, "estimated_change_at_a_relaxed_volume_eV": -0.05, "host's_largest_move_Å": "N 1.22", "without_the_guest": "the glass relaxes to another state, at +0.19 eV on the searches' settings", "atoms_near": "W 1.71 1.72 0.75; W 2.05 -0.99 1.55; N 1.05 -0.88 -2.40; N 0.21 -1.37 2.49; N 2.95 0.02 0.03; N 0.18 1.97 2.21; N -1.24 2.62 -0.65; Si -2.61 1.49 -0.61; N -2.31 -1.91 1.02; W -0.30 -2.90 1.25; N -0.01 -3.14 -0.70; Si 0.15 2.72 -1.72; N 1.81 2.33 -1.33; N -2.98 1.07 1.05; W 0.74 0.44 3.23; W 2.38 0.56 -2.33"}, "total_energies_over_the_lowest_site's_on_the_searches'_settings_eV": {"an_even_sample_of_the_places": [["1 Si, 3 W", 3.43], ["4 N, 2 Si, 3 W", 3.45], ["1 N, 2 W", 3.9], ["3 N, 4 W", 4.83], ["2 N, 3 W", 4.95], ["3 N, 3 W", 4.59], ["2 N, 1 Si, 3 W", 5.5], ["1 N, 2 W", 6.23], ["4 W", 7.13], ["1 N, 3 W", 8.36]]}}}, "cell 3": {"search": "On the potential, 220 starts, 100 shakes of the lower sites and 587 rough paths gave sites at 85 places over 1 Å apart, and 46 saddles. No saddles were found to join 20 of the paths that were refined, which count by their highest points. Of its 188 minima, 6 weren't used, as the glass there had made a move that, on the potential, also lowers it without the guest. In its further search for the lowest site, 1493 starts had the guest in a host atom's place, and that atom in a hole beside it.", "solution_energy_eV": {"r²SCAN": -1.25, "PBEsol": -0.9, "RPBE": -0.37}, "no_activation_energy": "DFT converged no saddle at the highest top of the lowest chain. r²SCAN's single point at the potential's structure for that top lies 5.08 eV over the lowest site, in total energy on the searches' settings.", "r²SCAN": {"lowest_site": {"neighbours_Å": "Si 2.12, W 2.53, W 3.14", "charge_e": -0.74, "cell's_moment_μB": {"with_the_guest": 0.0, "glass_alone": 0.0}, "wavenumbers_per_cm": "194, 263, 351", "partial_volume_Å³": 13.3, "estimated_change_at_a_relaxed_volume_eV": -0.15, "host's_largest_move_Å": "W 3.49", "without_the_guest": "the glass relaxes to another state, at +0.70 eV on the searches' settings", "atoms_near": "Si 2.05 0.26 0.48; W -0.58 0.36 -2.44; N -0.44 -0.71 2.60; N -1.62 1.76 -1.38; N -0.68 -1.71 -2.25; N 2.20 -1.00 1.61; N 2.00 1.67 1.41; N 2.88 0.25 -0.99; N 1.56 -2.51 -0.90; W -0.71 -3.01 -0.59; N -2.32 -2.14 -0.05; N 1.06 1.70 -2.57; W -0.73 1.14 2.97"}, "total_energies_over_the_lowest_site's_on_the_searches'_settings_eV": {"an_even_sample_of_the_places": [["2 N, 1 Si, 3 W", 2.06], ["3 N, 5 W", 2.98], ["2 N, 3 W", 3.89], ["2 N, 1 Si, 2 W", 4.26], ["2 N, 5 W", 4.77], ["4 N, 3 W", 5.19], ["1 Si, 3 W", 5.34], ["1 N, 4 W", 6.43], ["1 N, 1 Si, 3 W", 6.59], ["1 N, 2 Si, 1 W", 7.9]]}}}}, "doubts": ["Some of these results are doubtful; see the notes after them."], "notes_on_the_results": {"doubts": ["In cell 1, the guest at another site set off a fall of the glass's own, of 0.40 eV in r²SCAN on the searches' settings, so this cell isn't fully settled. Counted from that lower glass, the site was less deep. That glass's own saddles weren't calculated, so the activation energies are unsure by about as much as the fall.", "In cell 1, the motion across the highest saddle is chiefly that of the host's atoms, so the guest's own vibrations give a poor prefactor.", "In cell 3, the guest at another site set off a fall of the glass's own, of 0.36 eV in r²SCAN on the searches' settings, so this cell isn't fully settled. Counted from that lower glass, the site was less deep.", "In cell 3, at the lowest site one of the host's W atoms has moved 3.5 Å, to another place. The search can miss lower sites of that sort, and the way to this one wasn't calculated.", "The mean activation energies are over only 1 of the 3 cells."]}, "run_times": ["r²SCAN relaxation of the glass alone, in VASP, 3 runs (112 atoms): 455 to 638 s each on 16 vCPUs (AMD EPYC).", "a map of the guest's sites and hops on the learned potential PET-MAD-S 1.6, 3 runs (113 atoms): 5,099 to 6,969 s each on 32 vCPUs (AMD EPYC, Intel Xeon).", "r²SCAN single points, relaxations and vibrations at the guest's sites, in VASP, 10 runs (113 atoms): 510 to 2,401 s each on 32 vCPUs (AMD EPYC, Intel Xeon).", "final r²SCAN single point without spin, in VASP, 11 runs (112 to 113 atoms): 763 to 1,377 s each on 32 vCPUs (AMD EPYC, Intel Xeon).", "final r²SCAN single point with spin, in VASP, 5 runs (112 to 113 atoms): 1,267 to 2,889 s each on 32 vCPUs (AMD EPYC, Intel Xeon).", "r²SCAN single points with and without spin, in VASP, 8 runs (112 to 113 atoms): 393 to 1,125 s each on 16 vCPUs (AMD EPYC, Intel Xeon).", "final PBEsol single point without spin, in VASP, 11 runs (112 to 113 atoms): 261 to 675 s each on 32 vCPUs (AMD EPYC, Intel Xeon).", "final RPBE single point without spin, in VASP, 11 runs (112 to 113 atoms): 337 to 588 s each on 32 vCPUs (AMD EPYC, Intel Xeon).", "r²SCAN relaxation of the glass with its guest taken out, in VASP, 37 runs (112 atoms): 473 to 1,829 s each on 16 vCPUs (AMD EPYC, Intel Xeon).", "r²SCAN single points, saddles and vibrations along the guest's chains of hops, in VASP, 3 runs (113 atoms): 10,258 to 46,869 s each on 32 vCPUs (AMD EPYC, Intel Xeon).", "the guest in the host's atoms' places, on the learned potential PET-MAD-S 1.6, 3 runs (113 atoms): 3,022 to 3,327 s each on 32 vCPUs (Intel Xeon).", "r²SCAN single points of the guest's gas or crystal, in VASP (2 atoms): 239 s on 16 vCPUs (AMD EPYC).", "PBEsol single points of the guest's gas or crystal, in VASP (2 atoms): 205 s on 16 vCPUs (AMD EPYC).", "RPBE single points of the guest's gas or crystal, in VASP (2 atoms): 205 s on 16 vCPUs (AMD EPYC)."]}